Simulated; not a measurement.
{"series": "Guests in place of N at the (11-21) twin boundary of TaN (WC type)", "what_changes": "the guest", "about": "These values are gathered from the members' own records, and the series may have further members that aren't given here. A pair of members is compared in the methods that have both. The methods disagree on it if two put it in opposite orders, each by more than any stated margin, and it's otherwise too close to tell if one is within that margin. Signs are counted likewise. A percentage is null where the mean size is within the margin. Agreement between methods doesn't show that they're right.", "quantities": [{"quantity": "segregation energy, in eV: the guest's lowest form at the boundary less its lowest in the bulk, so negative where it's bound", "methods_and_checks": [{"for": ["C in place of N", "O in place of N"], "about": "r²SCAN relaxations, from a learned potential's search, with the other methods as single points on those structures, scaled to their own lattices. They're at 0 K, with one guest in a small periodic cell. A guest is kept to its named sort of site, in the bulk too, though it may prefer another. In our tests on 6 cases in conducting compounds, twice the area moved the lowest segregation energy by 0.03 eV on average (3% of the mean size, and at most 0.05 eV), and the change in the work of separation by 0.02 eV on average (2% of the mean size, and at most 0.03 eV). Harder searches on other potentials found a form over 0.05 eV lower, in the bulk or at the boundary, in 1 of 20 random cases, and on the faces in 1 of 20. The wider cells were of NiAl, RuAl and TiN, the searches were in those, ZrN and TaN, and neither had a silicide or an antisite. Too few measurements could be compared to pass or fail our segregation energies in conducting compounds. Against the only one, a loosely measured free energy in NiAl, r²SCAN bound the guest too strongly, by 438% of the measured size."}, {"for": ["Cl in place of N"], "about": "r²SCAN relaxations, from a learned potential's search, with the other methods as single points on those structures, scaled to their own lattices. They're at 0 K, with one guest in a small periodic cell. A guest is kept to its named sort of site, in the bulk too, though it may prefer another. In our tests on 6 cases in conducting compounds, twice the area moved the lowest segregation energy by 0.03 eV on average (3% of the mean size, and at most 0.05 eV), and the change in the work of separation by 0.02 eV on average (2% of the mean size, and at most 0.03 eV). Harder searches on other potentials found a form over 0.05 eV lower, in the bulk or at the boundary, in 1 of 20 random cases, and on the faces in 1 of 20. The wider cells were of NiAl, RuAl and TiN, the searches were in those, ZrN and TaN, and neither had a silicide or an antisite. The perfect crystal's energy, from which a segregation energy counts, is corrected to a cell of 432 sites, by r²SCAN's change there, in every method. Too few measurements could be compared to pass or fail our segregation energies in conducting compounds. Against the only one, a loosely measured free energy in NiAl, r²SCAN bound the guest too strongly, by 438% of the measured size."}], "members": [{"member": "C in place of N", "r²SCAN": -0.08, "PBEsol": -0.14, "RPBE": -0.07}, {"member": "O in place of N", "r²SCAN": -0.6, "PBEsol": -0.6, "RPBE": -0.62}, {"member": "Cl in place of N", "r²SCAN": -1.51, "PBEsol": -1.48, "RPBE": -1.47}], "agreement": {"margin": 0.05, "all methods": {"on_each_member's_sign": {"agree": 3, "disagree": 0}, "on_each_pair's_order": {"agree": 3, "disagree": 0}}, "PBEsol against r²SCAN": {"on_each_member's_sign": {"agree": 3, "disagree": 0}, "on_each_pair's_order": {"agree": 3, "disagree": 0}, "mean_difference": -0.01, "mean_absolute_difference_as_percent_of_the_mean_size": 4.1, "mean_absolute_difference_in_changes_between_members_as_percent_of_their_mean_size": 6.3}, "RPBE against r²SCAN": {"on_each_member's_sign": {"agree": 3, "disagree": 0}, "on_each_pair's_order": {"agree": 3, "disagree": 0}, "mean_difference": 0.01, "mean_absolute_difference_as_percent_of_the_mean_size": 3.2, "mean_absolute_difference_in_changes_between_members_as_percent_of_their_mean_size": 4.2}}}, {"quantity": "change in the ideal work of separation, in eV for each guest, when the boundary is parted into two free faces, with the guest in its lowest form on or just under either face", "methods_and_checks": ["r²SCAN relaxations, from a learned potential's search, with the other methods as single points on those structures, scaled to their own lattices. They're at 0 K, with one guest in a small periodic cell. A guest is kept to its named sort of site, in the bulk too, though it may prefer another. In our tests on 6 cases in conducting compounds, twice the area moved the lowest segregation energy by 0.03 eV on average (3% of the mean size, and at most 0.05 eV), and the change in the work of separation by 0.02 eV on average (2% of the mean size, and at most 0.03 eV). Harder searches on other potentials found a form over 0.05 eV lower, in the bulk or at the boundary, in 1 of 20 random cases, and on the faces in 1 of 20. The wider cells were of NiAl, RuAl and TiN, the searches were in those, ZrN and TaN, and neither had a silicide or an antisite. Too few measurements could be compared to pass or fail our changes to cohesion in conducting compounds. r²SCAN had the right sign for 0 of 2 guests that mechanical tests find to strengthen NiAl's boundaries, or for 2 of 2 with the guest left where the cut finds it. No other compound was checked."], "members": [{"member": "C in place of N", "note": "In r²SCAN, on the faces, the cell without the guest is magnetic, which may be an artefact. ", "r²SCAN": -0.36, "PBEsol": -0.26, "RPBE": -0.29}, {"member": "O in place of N", "note": "In r²SCAN, on the faces, the cell without the guest is magnetic, which may be an artefact. ", "r²SCAN": -1.65, "PBEsol": -1.68, "RPBE": -1.59}, {"member": "Cl in place of N", "note": "In r²SCAN, on the faces, the cell without the guest is magnetic, which may be an artefact. ", "r²SCAN": -5.24, "PBEsol": -4.77, "RPBE": -4.89}], "agreement": {"margin": 0.05, "all methods": {"on_each_member's_sign": {"agree": 3, "disagree": 0}, "on_each_pair's_order": {"agree": 3, "disagree": 0}}, "PBEsol against r²SCAN": {"on_each_member's_sign": {"agree": 3, "disagree": 0}, "on_each_pair's_order": {"agree": 3, "disagree": 0}, "mean_difference": 0.18, "mean_absolute_difference_as_percent_of_the_mean_size": 8.3, "mean_absolute_difference_in_changes_between_members_as_percent_of_their_mean_size": 10.2}, "RPBE against r²SCAN": {"on_each_member's_sign": {"agree": 3, "disagree": 0}, "on_each_pair's_order": {"agree": 3, "disagree": 0}, "mean_difference": 0.16, "mean_absolute_difference_as_percent_of_the_mean_size": 6.6, "mean_absolute_difference_in_changes_between_members_as_percent_of_their_mean_size": 5.9}}}]}